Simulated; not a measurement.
{"formula": "CaNiGe", "space_group": "I4_1md", "property": "plasma frequency and Fermi velocity", "method": {"name": "r²SCAN", "program": "The DFT code and BoltzTraP2 26.3.1", "known_error": "In our tests on 28 metals, its plasma frequencies missed the measured ones by 13% in the median and were mostly too high, most of all in the magnets Fe and FeSn, at 1.7 and 2.6 times the measured."}, "notes": ["BoltzTraP2 interpolated the bands from 1066 irreducible k-points. The sums over the Fermi surface are at 300 K, without spin–orbit coupling. The plasma frequency is Drude's, unscreened. All electrons are taken to have one mean free path λ, which isn't calculated. Correlations that make electrons heavier are left out."], "caution": "The crystal's structure or ground state is in some doubt; see the notes after the results.", "structure": {"cell": {"a": 4.217, "c": 13.262}, "sites": [["Ca", "4a", 0, 0, 0], ["Ni", "4a", 0, 0, 0.4074], ["Ge", "4a", 0, 0, 0.5813]], "relaxed_in": "r²SCAN", "starting_structure": "a calculated one from the Alexandria database"}, "values": {"plasma_frequency_eV": 3.05, "rms_fermi_velocity_1e5_m_per_s": 3.64, "resistivity_times_mean_free_path_1e-16_ohm_m2": 23.0, "lowest_plasma_frequency_eV": 2.9, "highest_plasma_frequency_eV": 3.34, "resistivity_times_mean_free_path_along_best_axis_1e-16_ohm_m2": 21.7, "resistivity_times_mean_free_path_along_worst_axis_1e-16_ohm_m2": 26.0}, "ground_state": {"method": "r²SCAN", "program": "dft", "energy_above_hull_meV_per_atom": 48, "magnetic_order": "none"}, "notes_on_the_results": {"notes": ["The plasma frequency is 2.90 eV in the ab plane and 3.34 along c, with a root mean square of 3.05. On their own k-mesh, these sums have 0.53 states per eV and atom at the Fermi level.", "The resistivity times λ is 21.7 × 10⁻¹⁶ Ω m² in the ab plane and 26.0 along c, with a harmonic mean of 23.0.", "The remaining notes are on the crystal's structure and ground state.", "The crystal lies 48 meV per atom above another structure of this formula, one from Alexandria in space group P2_1/c.", "Another structure of this formula, one from the Materials Project in space group P4/nmm, lies 26 meV per atom below the crystal."]}, "run_times": {"this_property": ["r²SCAN single point with band energies, 2 runs (6 atoms, 400 k-points): 11 s (bands at 87 k-points) and 15 s (bands at 161 k-points) on 4 vCPUs (AMD EPYC).", "r²SCAN single point with band energies, 5 runs (6 atoms, 400 k-points): from 7 s to 17 s (both of those: bands at 320 k-points) on 16 vCPUs, summing to 58 s.", "BoltzTraP2, band interpolation and Boltzmann transport, 4 runs (6 atoms, 5 bands): from 5 s (87 irreducible k-points) to 11 s (1,066 irreducible k-points) on 4 vCPUs (Intel Xeon), summing to 33 s.", "Together these used 19 vCPU-minutes."]}}